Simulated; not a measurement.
{"formula": "RbZr2(PO4)3", "space_group": "R-3c", "property": "electronic permittivity and Born charges", "method": {"name": "HSE06 perturbation theory, with the ions held, on the structure from r²SCAN", "program": "dft", "known_error": "In our tests of HSE06 on 19 crystals without moments, the electronic permittivity was typically 2% from the measured one, and at worst 35% too low."}, "notes": ["The indices and the reflectance, at normal incidence, hold well below the gap and above the vibrations, and the polarisability is by Clausius and Mossotti's relation. A single permittivity is a mean over directions, and the single index and the reflectance follow from the mean electronic permittivity. The principal indices are listed lowest first, and the birefringence is their spread.", "Tensors have x along a and y in the plane of a and b, and a Born tensor is that of the atom at its site's listed position, with a row for each direction of the field. An element's sites are numbered in the structure's order.", "The structure's stability wasn't tested in HSE06.", "The remaining notes are on the crystal's structure and ground state.", "The gap in r²SCAN is typically 20 to 30% too narrow, by our tests."], "structure": {"cell": {"a": 8.707, "c": 24.529}, "sites": [["Rb", "6b", 0, 0, 0], ["Zr", "12c", 0, 0, 0.1511], ["P", "18e", 0.2848, 0, 0.25], ["O", "36f", 0.0262, 0.2017, 0.9004], ["O", "36f", 0.0548, 0.2143, 0.2009]], "relaxed_in": "r²SCAN", "starting_structure": "a calculated one from the Materials Cloud three-dimensional crystals database, as copied in the data set Massive Atomic Diversity"}, "values": {"electronic_permittivity": 2.77, "refractive_index": 1.66, "principal_refractive_indices": [1.653, 1.653, 1.682], "birefringence": 0.029, "reflectance_below_the_gap": 0.062, "electronic_polarisability_Å3_per_formula_unit": 23.7, "electronic_permittivity_tensor": [[2.73, 0, 0], [0, 2.73, 0], [0, 0, 2.83]], "born_charges_e": [{"site": "Rb", "mean": 1.27, "tensor": [[1.18, 0.01, 0], [-0.01, 1.18, 0], [0, 0, 1.46]]}, {"site": "Zr", "mean": 5.58, "tensor": [[5.39, -0.23, 0], [0.23, 5.39, 0], [0, 0, 5.95]]}, {"site": "P", "mean": 4.3, "tensor": [[4.58, 0, 0], [0, 4.09, -0.59], [0, -0.68, 4.23]]}, {"site": "O1", "mean": -2.18, "tensor": [[-1.43, 0.79, 0.47], [0.88, -3.22, -1.1], [0.54, -1.11, -1.91]]}, {"site": "O2", "mean": -2.04, "tensor": [[-1.49, 0.61, 0.68], [0.56, -2.19, -1.13], [0.61, -1.09, -2.43]]}]}, "ground_state": {"method": "r²SCAN", "program": "dft", "energy_above_hull_meV_per_atom": 0, "magnetic_order": "none"}, "run_times": {"this_property": ["HSE06 single point (36 atoms, 9 k-points): 19 s on 16 vCPUs (AMD EPYC).", "HSE06 DFPT permittivity and Born charges with their ground state (36 atoms, 9 k-points, further k-points of its own for the field's response): 71 s on 32 vCPUs (AMD EPYC).", "Together these used 43 vCPU-minutes."]}}